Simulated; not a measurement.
{"formula": "Na2AuF8", "space_group": "C2/m", "property": "magnetic ground state among collinear orders", "method": {"name": "r²SCAN", "program": "dft", "known_error": "On insulators without a U in our tests, it told rightly whether a magnet has a net moment or is an antiferromagnet in 124 of 135, missed measured ordered moments by 0.4 μB on average, and gave an order to 9 of 22 that really have none. Its competing phases and elements may have used any of our builds. Put on one zero, their energies agreed within 0.13 meV per atom in nine of ten, but about one magnetic run in fifty ended in another state."}, "notes": ["The moments are spins alone, and a site's is that within a sphere whose radius is about 0.4 of its atom's shortest bond.", "A label such as F2 counts that element's sites, in the structure's order.", "The values with spin–orbit coupling rest on a further run, with no atom moved and the spins started along c. All the others leave it out.", "Where the moments lie on non-metals, the gap in r²SCAN can be far narrower than a hybrid functional's."], "caution": "Some of these results are doubtful; see the notes after them.", "values": {"magnetic_order": "ferromagnetic", "kind_of_order_is_decided_in_this_method": false, "net_moment_μB_per_formula_unit": 1.0, "magnetisation_T": 0.076, "site_moments_μB": {"F2": 0.48}, "with_spin_orbit": {"sizes_of_spin_moments_μB": {"F": {"from": 0.0, "to": 0.48}}, "net_spin_moment_μB_per_formula_unit": 1.0}, "without_it_on_the_same_k_points": {"sizes_of_spin_moments_μB": {"F": {"from": 0.0, "to": 0.48}}, "net_spin_moment_μB_per_formula_unit": 1.0}, "list_of_orders": [{"order": "parallel spins", "energy_meV_per_magnetic_atom": 0}, {"order": "spins opposed in none of the F2–F2 pairs at 3.47 Å and half at 5.00 Å", "energy_meV_per_magnetic_atom": 0.0}, {"order": "spins opposed in none of the F2–F2 pairs at 3.47 Å and all at 5.00 Å", "energy_meV_per_magnetic_atom": 0.0}, {"order": "spins opposed in all of the F2–F2 pairs at 3.47 Å and half at 5.00 Å", "energy_meV_per_magnetic_atom": 0.1}]}, "structure": {"cell": {"a": 9.759, "b": 7.322, "c": 4.65, "beta": 112.52}, "sites": [["Na", "4i", 0.3377, 0, 0.672], ["Au", "2a", 0, 0, 0], ["F", "4i", 0.1235, 0, 0.7681], ["F", "4i", 0.4245, 0, 0.2823], ["F", "8j", 0.1299, 0.1804, 0.2614]], "relaxed_in": "r²SCAN", "starting_structure": "a calculated one from the Alexandria database"}, "ground_state": {"method": "r²SCAN", "program": "dft", "energy_above_hull_meV_per_atom": 35}, "notes_on_the_results": {"notes": ["By their coarse meshes of k-points, the list's energies can be several meV off.", "The lowest orders that were compared lie within 1 meV per magnetic atom of each other, so in this method the crystal would order only below about 10 K, if at all, unless other pairs of spins couple more strongly.", "The magnetic order is undecided, since the lowest states are too close to rank with confidence. One of them has opposed spins and no net moment, and the values are for another.", "This is the lowest state found from 13 collinear starts. The list's distances and energies, per magnetic atom, are from rougher runs with fewer k-points, on the structure relaxed from parallel spins. With the full k-points, and relaxed only where that promised a gain, the best other state lies within 0.1 meV per magnetic atom of it. The list leaves out further states, from +0.1 up. The atoms that count as magnetic here are 1/4 of the F."]}}